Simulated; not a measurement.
{"material": "amorphous Sm₀.₉Si₀.₁O₁.₅₅ on 4H-SiC", "family": "amorphous insulators on GaN and silicon carbide", "design": {"channel": "4H-SiC", "host": "Sm", "guest": "Si", "share": 0.1, "nitrogen": 0}, "what": "one periodic stack of amorphous Sm₀.₉Si₀.₁O₁.₅₅ and 4H-SiC(0001), with two interfaces", "formula": "Sm32C120H24O68Si124", "method": "Quenched from the melt with the learned potential PET-MAD, and partly relaxed in r²SCAN (our DFT code) with the channel's inner planes held. The barriers use this stack's line-up, HSE06 edges for the channel, and dielectric-dependent PBE0 edges for the vibrating glass. The channel is two mirrored halves, whose backs are capped with hydrogen and face each other across a gap.", "check_against_measurements": {"summary": "Barriers for holes were compared with 18 photoemission values from three groups, mostly of simple oxides on GaN. A change of insulator within one group's values was 0.63 eV off, against 1.03 eV for predicting no change, but among the metal oxides alone it was hardly better than predicting no change. Barriers for electrons failed the same check (1.6 eV off, no better than no change), and oxynitrides, the interface's own dipole and the other properties are unchecked.", "properties": {"barrier for holes": {"bar": "missed, with an error in a change of 0.63 eV, where 0.5 was allowed and predicting no change gives 1.03", "least_change_taken_as_resolved": "0.65 eV"}}, "failed": {"barrier for electrons": "an error in a change of 1.63 eV, against a bar of 0.50 and 1.60 for predicting no change"}}, "caveats": ["The learned potential treated Sm as Y. DFT has Sm with its 4f shell in the core, so the edges leave out any 4f levels.", "The hybrid's gaps of these glasses can miss those of real films by about 2 eV either way. Silica's is 9.9 eV against a measured 8.9 (Afanas'ev and Stesmans, 2000), and MgO's barriers on GaN are 2.3 eV for holes and 0.1 for electrons, against a measured 1.2 and 2.8 (Supardan and colleagues, 2019)."], "caution": "Some of these results are doubtful; see the notes after them.", "quench_ps": 13.8, "barriers_ev": {"electrons": -0.483, "holes": 2.842}, "r2scan_gap_at_one_k_point_ev": 1.501, "largest_force_left_ev_angstrom": 0.188, "structure_from_learned_potential": {"lattice_angstrom": [[9.228, 5.328, 0.0], [-9.228, 5.328, 0.0], [0.0, 0.0, 45.29]], "sites_fractional": [["Si", 0.0019, 0.4998, 0.6069], ["Si", 0.1704, 0.8343, 0.6061], ["Si", 0.0017, 0.0068, 0.6056], ["Si", 0.163, 0.3327, 0.608], ["Si", 0.3374, 0.6701, 0.6068], ["Si", 0.3387, 0.1668, 0.606], ["Si", 0.4968, 0.4983, 0.6055], ["Si", 0.6723, 0.8307, 0.6059], ["Si", 0.5021, 0.0018, 0.6049], ["Si", 0.6725, 0.342, 0.6047], ["Si", 0.8426, 0.6727, 0.6072], ["Si", 0.8291, 0.1672, 0.6037], ["C", 0.1696, 0.6678, 0.5922], ["C", 0.3346, 0.9999, 0.5915], ["C", 0.1709, 0.1706, 0.5926], ["C", 0.3306, 0.4999, 0.5927], ["C", 0.5047, 0.8345, 0.5921], ["C", 0.501, 0.3348, 0.5913], ["C", 0.6695, 0.6637, 0.5922], ["C", 0.8338, 0.0003, 0.5911], ["C", 0.6649, 0.1702, 0.5905], ["C", 0.8401, 0.5066, 0.5917], ["C", 0.0046, 0.8392, 0.5924], ["C", 0.0004, 0.3335, 0.5918], ["Si", 0.1671, 0.6667, 0.5502], ["Si", 0.3332, 0.9998, 0.5497], ["Si", 0.1675, 0.1677, 0.5502], ["Si", 0.3321, 0.4997, 0.5503], ["Si", 0.5008, 0.8333, 0.55], ["Si", 0.4999, 0.3335, 0.5497], ["Si", 0.6673, 0.6658, 0.5501], ["Si", 0.8332, 0.9996, 0.5496], ["Si", 0.666, 0.1673, 0.5493], ["Si", 0.8348, 0.5016, 0.55], ["Si", 0.0006, 0.8341, 0.5501], ["Si", 0.0007, 0.3338, 0.55], ["C", 0.1667, 0.5, 0.5357], ["C", 0.3333, 0.8333, 0.5357], ["C", 0.1667, 1.0, 0.5357], ["C", 0.3333, 0.3333, 0.5357], ["C", 0.5, 0.6667, 0.5357], ["C", 0.5, 0.1667, 0.5357], ["C", 0.6667, 0.5, 0.5357], ["C", 0.8333, 0.8333, 0.5357], ["C", 0.6667, 1.0, 0.5357], ["C", 0.8333, 0.3333, 0.5357], ["C", 0.0, 0.6667, 0.5357], ["C", 0.0, 0.1667, 0.5357], ["Si", 0.1667, 0.5, 0.4939], ["Si", 0.3333, 0.8333, 0.4939], ["Si", 0.1667, 1.0, 0.4939], ["Si", 0.3333, 0.3333, 0.4939], ["Si", 0.5, 0.6667, 0.4939], ["Si", 0.5, 0.1667, 0.4939], ["Si", 0.6667, 0.5, 0.4939], ["Si", 0.8333, 0.8333, 0.4939], ["Si", 0.6667, 1.0, 0.4939], ["Si", 0.8333, 0.3333, 0.4939], ["Si", 0.0, 0.6667, 0.4939], ["Si", 0.0, 0.1667, 0.4939], ["C", 0.1667, 0.6667, 0.48], ["C", 0.3333, 0.0, 0.48], ["C", 0.1667, 0.1667, 0.48], ["C", 0.3333, 0.5, 0.48], ["C", 0.5, 0.8333, 0.48], ["C", 0.5, 0.3333, 0.48], ["C", 0.6667, 0.6667, 0.48], ["C", 0.8333, 0.0, 0.48], ["C", 0.6667, 0.1667, 0.48], ["C", 0.8333, 0.5, 0.48], ["C", 0.0, 0.8333, 0.48], ["C", 0.0, 0.3333, 0.48], ["Si", 0.1667, 0.6667, 0.4383], ["Si", 0.3333, 0.0, 0.4383], ["Si", 0.1667, 0.1667, 0.4383], ["Si", 0.3333, 0.5, 0.4383], ["Si", 0.5, 0.8333, 0.4383], ["Si", 0.5, 0.3333, 0.4383], ["Si", 0.6667, 0.6667, 0.4383], ["Si", 0.8333, 0.0, 0.4383], ["Si", 0.6667, 0.1667, 0.4383], ["Si", 0.8333, 0.5, 0.4383], ["Si", 0.0, 0.8333, 0.4383], ["Si", 0.0, 0.3333, 0.4383], ["C", 1.0, 0.5, 0.4245], ["C", 0.1667, 0.8333, 0.4245], ["C", 0.0, 0.0, 0.4245], ["C", 0.1667, 0.3333, 0.4245], ["C", 0.3333, 0.6667, 0.4245], ["C", 0.3333, 0.1667, 0.4245], ["C", 0.5, 0.5, 0.4245], ["C", 0.6667, 0.8333, 0.4245], ["C", 0.5, 1.0, 0.4245], ["C", 0.6667, 0.3333, 0.4245], ["C", 0.8333, 0.6667, 0.4245], ["C", 0.8333, 0.1667, 0.4245], ["Si", 1.0, 0.5, 0.3827], ["Si", 0.1667, 0.8333, 0.3827], ["Si", 0.0, 0.0, 0.3827], ["Si", 0.1667, 0.3333, 0.3827], ["Si", 0.3333, 0.6667, 0.3827], ["Si", 0.3333, 0.1667, 0.3827], ["Si", 0.5, 0.5, 0.3827], ["Si", 0.6667, 0.8333, 0.3827], ["Si", 0.5, 1.0, 0.3827], ["Si", 0.6667, 0.3333, 0.3827], ["Si", 0.8333, 0.6667, 0.3827], ["Si", 0.8333, 0.1667, 0.3827], ["C", 0.1667, 0.6667, 0.3688], ["C", 0.3333, 0.0, 0.3688], ["C", 0.1667, 0.1667, 0.3688], ["C", 0.3333, 0.5, 0.3688], ["C", 0.5, 0.8333, 0.3688], ["C", 0.5, 0.3333, 0.3688], ["C", 0.6667, 0.6667, 0.3688], ["C", 0.8333, 0.0, 0.3688], ["C", 0.6667, 0.1667, 0.3688], ["C", 0.8333, 0.5, 0.3688], ["C", 0.0, 0.8333, 0.3688], ["C", 0.0, 0.3333, 0.3688], ["H", 0.1667, 0.6667, 0.3452], ["H", 0.3333, 0.0, 0.3452], ["H", 0.1667, 0.1667, 0.3452], ["H", 0.3333, 0.5, 0.3452], ["H", 0.5, 0.8333, 0.3452], ["H", 0.5, 0.3333, 0.3452], ["H", 0.6667, 0.6667, 0.3452], ["H", 0.8333, 0.0, 0.3452], ["H", 0.6667, 0.1667, 0.3452], ["H", 0.8333, 0.5, 0.3452], ["H", 0.0, 0.8333, 0.3452], ["H", 0.0, 0.3333, 0.3452], ["Si", 0.002, 0.5023, 0.0003], ["Si", 0.1742, 0.8401, 0.0006], ["Si", 0.9996, 0.0065, 0.0014], ["Si", 0.1677, 0.3356, 0.0009], ["Si", 0.3288, 0.665, 0.9998], ["Si", 0.3295, 0.1708, 0.9984], ["Si", 0.5016, 0.5041, 0.9998], ["Si", 0.6648, 0.8365, 0.998], ["Si", 0.5048, 0.0129, 0.9991], ["Si", 0.6693, 0.345, 0.0019], ["Si", 0.8416, 0.6786, 0.9996], ["Si", 0.835, 0.1721, 0.0001], ["C", 0.1671, 0.6692, 0.014], ["C", 0.3377, 0.0085, 0.0136], ["C", 0.1668, 0.1701, 0.0148], ["C", 0.3355, 0.5045, 0.014], ["C", 0.4972, 0.8371, 0.0116], ["C", 0.4975, 0.3361, 0.0138], ["C", 0.6691, 0.6719, 0.0129], ["C", 0.83, 0.0024, 0.0138], ["C", 0.67, 0.1752, 0.014], ["C", 0.8391, 0.5092, 0.0141], ["C", 0.0064, 0.8413, 0.014], ["C", 0.0008, 0.3364, 0.0142], ["Si", 0.1667, 0.6668, 0.0558], ["Si", 0.3343, 0.002, 0.0553], ["Si", 0.167, 0.1671, 0.0559], ["Si", 0.334, 0.501, 0.0556], ["Si", 0.4993, 0.8338, 0.0547], ["Si", 0.4988, 0.3333, 0.0555], ["Si", 0.6671, 0.6678, 0.055], ["Si", 0.8324, 0.0001, 0.0554], ["Si", 0.667, 0.1678, 0.0556], ["Si", 0.8347, 0.5019, 0.0557], ["Si", 0.0011, 0.8346, 0.0556], ["Si", 0.9998, 0.3335, 0.0557], ["C", 0.1667, 0.5, 0.0694], ["C", 0.3333, 0.8333, 0.0694], ["C", 0.1667, 1.0, 0.0694], ["C", 0.3333, 0.3333, 0.0694], ["C", 0.5, 0.6667, 0.0694], ["C", 0.5, 0.1667, 0.0694], ["C", 0.6667, 0.5, 0.0694], ["C", 0.8333, 0.8333, 0.0694], ["C", 0.6667, 1.0, 0.0694], ["C", 0.8333, 0.3333, 0.0694], ["C", 0.0, 0.6667, 0.0694], ["C", 0.0, 0.1667, 0.0694], ["Si", 0.1667, 0.5, 0.1112], ["Si", 0.3333, 0.8333, 0.1112], ["Si", 0.1667, 1.0, 0.1112], ["Si", 0.3333, 0.3333, 0.1112], ["Si", 0.5, 0.6667, 0.1112], ["Si", 0.5, 0.1667, 0.1112], ["Si", 0.6667, 0.5, 0.1112], ["Si", 0.8333, 0.8333, 0.1112], ["Si", 0.6667, 1.0, 0.1112], ["Si", 0.8333, 0.3333, 0.1112], ["Si", 0.0, 0.6667, 0.1112], ["Si", 0.0, 0.1667, 0.1112], ["C", 0.1667, 0.6667, 0.1251], ["C", 0.3333, 0.0, 0.1251], ["C", 0.1667, 0.1667, 0.1251], ["C", 0.3333, 0.5, 0.1251], ["C", 0.5, 0.8333, 0.1251], ["C", 0.5, 0.3333, 0.1251], ["C", 0.6667, 0.6667, 0.1251], ["C", 0.8333, 0.0, 0.1251], ["C", 0.6667, 0.1667, 0.1251], ["C", 0.8333, 0.5, 0.1251], ["C", 0.0, 0.8333, 0.1251], ["C", 0.0, 0.3333, 0.1251], ["Si", 0.1667, 0.6667, 0.1668], ["Si", 0.3333, 0.0, 0.1668], ["Si", 0.1667, 0.1667, 0.1668], ["Si", 0.3333, 0.5, 0.1668], ["Si", 0.5, 0.8333, 0.1668], ["Si", 0.5, 0.3333, 0.1668], ["Si", 0.6667, 0.6667, 0.1668], ["Si", 0.8333, 0.0, 0.1668], ["Si", 0.6667, 0.1667, 0.1668], ["Si", 0.8333, 0.5, 0.1668], ["Si", 0.0, 0.8333, 0.1668], ["Si", 0.0, 0.3333, 0.1668], ["C", 1.0, 0.5, 0.1806], ["C", 0.1667, 0.8333, 0.1806], ["C", 0.0, 0.0, 0.1806], ["C", 0.1667, 0.3333, 0.1806], ["C", 0.3333, 0.6667, 0.1806], ["C", 0.3333, 0.1667, 0.1806], ["C", 0.5, 0.5, 0.1806], ["C", 0.6667, 0.8333, 0.1806], ["C", 0.5, 1.0, 0.1806], ["C", 0.6667, 0.3333, 0.1806], ["C", 0.8333, 0.6667, 0.1806], ["C", 0.8333, 0.1667, 0.1806], ["Si", 1.0, 0.5, 0.2224], ["Si", 0.1667, 0.8333, 0.2224], ["Si", 0.0, 0.0, 0.2224], ["Si", 0.1667, 0.3333, 0.2224], ["Si", 0.3333, 0.6667, 0.2224], ["Si", 0.3333, 0.1667, 0.2224], ["Si", 0.5, 0.5, 0.2224], ["Si", 0.6667, 0.8333, 0.2224], ["Si", 0.5, 1.0, 0.2224], ["Si", 0.6667, 0.3333, 0.2224], ["Si", 0.8333, 0.6667, 0.2224], ["Si", 0.8333, 0.1667, 0.2224], ["C", 0.1667, 0.6667, 0.2363], ["C", 0.3333, 0.0, 0.2363], ["C", 0.1667, 0.1667, 0.2363], ["C", 0.3333, 0.5, 0.2363], ["C", 0.5, 0.8333, 0.2363], ["C", 0.5, 0.3333, 0.2363], ["C", 0.6667, 0.6667, 0.2363], ["C", 0.8333, 0.0, 0.2363], ["C", 0.6667, 0.1667, 0.2363], ["C", 0.8333, 0.5, 0.2363], ["C", 0.0, 0.8333, 0.2363], ["C", 0.0, 0.3333, 0.2363], ["H", 0.1667, 0.6667, 0.2599], ["H", 0.3333, 0.0, 0.2599], ["H", 0.1667, 0.1667, 0.2599], ["H", 0.3333, 0.5, 0.2599], ["H", 0.5, 0.8333, 0.2599], ["H", 0.5, 0.3333, 0.2599], ["H", 0.6667, 0.6667, 0.2599], ["H", 0.8333, 0.0, 0.2599], ["H", 0.6667, 0.1667, 0.2599], ["H", 0.8333, 0.5, 0.2599], ["H", 0.0, 0.8333, 0.2599], ["H", 0.0, 0.3333, 0.2599], ["Sm", 0.7253, 0.1465, 0.7353], ["O", 0.8607, 0.6917, 0.644], ["O", 0.1552, 0.6759, 0.9174], ["O", 0.171, 0.8303, 0.6427], ["O", 0.7036, 0.7789, 0.7946], ["Sm", 0.0842, 0.8795, 0.7992], ["O", 0.211, 0.0141, 0.841], ["O", 0.0151, 0.4984, 0.9636], ["O", 0.1357, 0.6275, 0.8492], ["O", 0.6803, 0.898, 0.8434], ["Sm", 0.7284, 0.1298, 0.8565], ["O", 0.6464, 0.1355, 0.8072], ["O", 0.9712, 0.8567, 0.7576], ["O", 0.502, 0.4996, 0.9635], ["Sm", 0.3681, 0.6149, 0.7301], ["O", 0.3167, 0.9874, 0.907], ["O", 0.6721, 0.9489, 0.7547], ["O", 0.2366, 0.0698, 0.702], ["O", 0.2693, 0.1939, 0.8945], ["O", 0.7534, 0.5937, 0.7229], ["O", 0.5777, 0.7078, 0.7016], ["O", 0.6793, 0.8151, 0.6419], ["Sm", 0.3883, 0.8522, 0.933], ["O", 0.3032, 0.6472, 0.9618], ["O", 0.5249, 0.2803, 0.9132], ["O", 0.832, 0.1733, 0.9637], ["Sm", 0.9316, 0.1473, 0.6724], ["Sm", 0.7456, 0.7971, 0.7391], ["Sm", 0.5472, 0.8873, 0.7948], ["Sm", 0.7007, 0.2353, 0.9342], ["O", 0.9356, 0.9185, 0.83], ["Sm", 0.1305, 0.9682, 0.9368], ["O", 0.5185, 0.0338, 0.9628], ["Sm", 0.5682, 0.1917, 0.6695], ["O", 0.8848, 0.3847, 0.7521], ["O", 0.9731, 0.97, 0.9036], ["Si", 0.3995, 0.1524, 0.8934], ["O", 0.4817, 0.4901, 0.6419], ["Si", 0.0415, 0.3931, 0.742], ["O", 0.8126, 0.1616, 0.6389], ["Si", 0.1496, 0.5546, 0.9402], ["O", 0.5011, 0.0025, 0.6412], ["O", 0.3685, 0.7988, 0.7023], ["Sm", 0.3252, 0.3664, 0.932], ["O", 0.3074, 0.167, 0.9621], ["Sm", 0.2763, 0.8498, 0.8625], ["O", 0.8542, 0.6952, 0.9637], ["Sm", 0.3232, 0.3079, 0.6719], ["Sm", 0.5291, 0.385, 0.7354], ["O", 0.6814, 0.3596, 0.6403], ["O", 0.4932, 0.1456, 0.8649], ["O", 0.3519, 0.7663, 0.7641], ["O", 0.4323, 0.8091, 0.888], ["Sm", 0.5022, 0.6773, 0.8677], ["Sm", 0.6372, 0.4245, 0.868], ["Sm", 0.9568, 0.6406, 0.7399], ["Sm", 0.2131, 0.63, 0.8019], ["O", 0.5155, 0.574, 0.757], ["O", 0.3502, 0.8845, 0.8172], ["Si", 0.7638, 0.8186, 0.828], ["Sm", 0.1178, 0.1079, 0.7355], ["O", 0.8101, 0.4481, 0.906], ["O", 0.8002, 0.3762, 0.8469], ["O", 0.983, 0.2306, 0.7287], ["O", 0.0003, 0.0224, 0.6421], ["O", 0.4689, 0.3557, 0.8347], ["O", 0.965, 0.2332, 0.8627], ["O", 0.3471, 0.6824, 0.6433], ["Sm", 0.8009, 0.3873, 0.7984], ["O", 0.6944, 0.6585, 0.8445], ["O", 0.1464, 0.4427, 0.7707], ["O", 0.0988, 0.7711, 0.7062], ["O", 0.611, 0.3811, 0.7833], ["O", 0.7141, 0.0835, 0.9045], ["O", 0.3525, 0.1651, 0.6424], ["Sm", 0.0541, 0.8993, 0.6728], ["O", 0.7024, 0.0872, 0.6908], ["Sm", 0.1655, 0.6541, 0.6716], ["O", 0.1579, 0.4428, 0.9163], ["Sm", 0.0705, 0.0926, 0.8642], ["O", 0.9292, 0.9706, 0.7044], ["O", 0.2988, 0.3478, 0.7213], ["Sm", 0.8262, 0.0024, 0.934], ["O", 0.5405, 0.3724, 0.6888], ["O", 0.1955, 0.8465, 0.9649], ["O", 0.6788, 0.3706, 0.9664], ["Sm", 0.4254, 0.146, 0.8133], ["Sm", 0.5352, 0.5349, 0.8025], ["O", 0.1763, 0.3407, 0.9657], ["Sm", 0.5455, 0.8588, 0.6704], ["O", 0.5406, 0.54, 0.8994], ["Sm", 0.0037, 0.4597, 0.8794], ["O", 0.9934, 0.0104, 0.9654], ["O", 0.1522, 0.3199, 0.6452], ["O", 0.2622, 0.0578, 0.7731], ["O", 0.4143, 0.6376, 0.8222], ["O", 0.0048, 0.6371, 0.7902], ["Sm", 0.6946, 0.5396, 0.9357], ["O", 0.0091, 0.4993, 0.6426], ["Sm", 0.6669, 0.5996, 0.671], ["Sm", 0.3231, 0.9424, 0.7293], ["O", 0.5272, 0.156, 0.7289], ["O", 0.1157, 0.5196, 0.7172], ["O", 0.6593, 0.8402, 0.9617]]}, "structure_after_r2scan": {"lattice_angstrom": [[9.228, 5.328, 0.0], [-9.228, 5.328, 0.0], [0.0, 0.0, 45.29]], "sites_fractional": [["Si", 0.9928, 0.4949, 0.6038], ["Si", 0.1671, 0.8255, 0.6055], ["Si", 0.0059, 0.0051, 0.6052], ["Si", 0.1601, 0.3325, 0.6065], ["Si", 0.3321, 0.662, 0.604], ["Si", 0.3381, 0.1602, 0.6041], ["Si", 0.4913, 0.4929, 0.6051], ["Si", 0.6762, 0.836, 0.6054], ["Si", 0.495, 0.9898, 0.6037], ["Si", 0.6674, 0.3396, 0.6038], ["Si", 0.8345, 0.6662, 0.6053], ["Si", 0.8262, 0.1691, 0.6045], ["C", 0.165, 0.6615, 0.5907], ["C", 0.3304, 0.992, 0.5903], ["C", 0.1714, 0.1693, 0.5922], ["C", 0.3282, 0.4953, 0.591], ["C", 0.5034, 0.8284, 0.591], ["C", 0.4982, 0.3319, 0.5904], ["C", 0.6646, 0.663, 0.5924], ["C", 0.8375, 0.0044, 0.5915], ["C", 0.6597, 0.1655, 0.591], ["C", 0.8327, 0.5022, 0.5898], ["C", 0.0016, 0.8345, 0.5923], ["C", 0.996, 0.3302, 0.5908], ["Si", 0.1663, 0.6658, 0.5494], ["Si", 0.3324, 0.9983, 0.5492], ["Si", 0.1677, 0.1677, 0.5499], ["Si", 0.332, 0.4986, 0.5496], ["Si", 0.5009, 0.8322, 0.5495], ["Si", 0.4996, 0.3332, 0.5492], ["Si", 0.6659, 0.6657, 0.55], ["Si", 0.8344, 0.0011, 0.5497], ["Si", 0.6651, 0.1666, 0.5494], ["Si", 0.8331, 0.5006, 0.549], ["Si", 0.0005, 0.8336, 0.55], ["Si", 0.9996, 0.3327, 0.5495], ["C", 0.1667, 0.5, 0.5357], ["C", 0.3333, 0.8333, 0.5357], ["C", 0.1667, 1.0, 0.5357], ["C", 0.3333, 0.3333, 0.5357], ["C", 0.5, 0.6667, 0.5357], ["C", 0.5, 0.1667, 0.5357], ["C", 0.6667, 0.5, 0.5357], ["C", 0.8333, 0.8333, 0.5357], ["C", 0.6667, 1.0, 0.5357], ["C", 0.8333, 0.3333, 0.5357], ["C", 0.0, 0.6667, 0.5357], ["C", 0.0, 0.1667, 0.5357], ["Si", 0.1667, 0.5, 0.4939], ["Si", 0.3333, 0.8333, 0.4939], ["Si", 0.1667, 1.0, 0.4939], ["Si", 0.3333, 0.3333, 0.4939], ["Si", 0.5, 0.6667, 0.4939], ["Si", 0.5, 0.1667, 0.4939], ["Si", 0.6667, 0.5, 0.4939], ["Si", 0.8333, 0.8333, 0.4939], ["Si", 0.6667, 1.0, 0.4939], ["Si", 0.8333, 0.3333, 0.4939], ["Si", 0.0, 0.6667, 0.4939], ["Si", 0.0, 0.1667, 0.4939], ["C", 0.1667, 0.6667, 0.48], ["C", 0.3333, 0.0, 0.48], ["C", 0.1667, 0.1667, 0.48], ["C", 0.3333, 0.5, 0.48], ["C", 0.5, 0.8333, 0.48], ["C", 0.5, 0.3333, 0.48], ["C", 0.6667, 0.6667, 0.48], ["C", 0.8333, 0.0, 0.48], ["C", 0.6667, 0.1667, 0.48], ["C", 0.8333, 0.5, 0.48], ["C", 0.0, 0.8333, 0.48], ["C", 0.0, 0.3333, 0.48], ["Si", 0.1667, 0.6667, 0.4383], ["Si", 0.3333, 0.0, 0.4383], ["Si", 0.1667, 0.1667, 0.4383], ["Si", 0.3333, 0.5, 0.4383], ["Si", 0.5, 0.8333, 0.4383], ["Si", 0.5, 0.3333, 0.4383], ["Si", 0.6667, 0.6667, 0.4383], ["Si", 0.8333, 0.0, 0.4383], ["Si", 0.6667, 0.1667, 0.4383], ["Si", 0.8333, 0.5, 0.4383], ["Si", 0.0, 0.8333, 0.4383], ["Si", 0.0, 0.3333, 0.4383], ["C", 1.0, 0.5, 0.4245], ["C", 0.1667, 0.8333, 0.4245], ["C", 0.0, 0.0, 0.4245], ["C", 0.1667, 0.3333, 0.4245], ["C", 0.3333, 0.6667, 0.4245], ["C", 0.3333, 0.1667, 0.4245], ["C", 0.5, 0.5, 0.4245], ["C", 0.6667, 0.8333, 0.4245], ["C", 0.5, 1.0, 0.4245], ["C", 0.6667, 0.3333, 0.4245], ["C", 0.8333, 0.6667, 0.4245], ["C", 0.8333, 0.1667, 0.4245], ["Si", 1.0, 0.5, 0.3827], ["Si", 0.1667, 0.8333, 0.3827], ["Si", 0.0, 0.0, 0.3827], ["Si", 0.1667, 0.3333, 0.3827], ["Si", 0.3333, 0.6667, 0.3827], ["Si", 0.3333, 0.1667, 0.3827], ["Si", 0.5, 0.5, 0.3827], ["Si", 0.6667, 0.8333, 0.3827], ["Si", 0.5, 1.0, 0.3827], ["Si", 0.6667, 0.3333, 0.3827], ["Si", 0.8333, 0.6667, 0.3827], ["Si", 0.8333, 0.1667, 0.3827], ["C", 0.1667, 0.6667, 0.3688], ["C", 0.3333, 0.0, 0.3688], ["C", 0.1667, 0.1667, 0.3688], ["C", 0.3333, 0.5, 0.3688], ["C", 0.5, 0.8333, 0.3688], ["C", 0.5, 0.3333, 0.3688], ["C", 0.6667, 0.6667, 0.3688], ["C", 0.8333, 0.0, 0.3688], ["C", 0.6667, 0.1667, 0.3688], ["C", 0.8333, 0.5, 0.3688], ["C", 0.0, 0.8333, 0.3688], ["C", 0.0, 0.3333, 0.3688], ["H", 0.1667, 0.6667, 0.3452], ["H", 0.3333, 0.0, 0.3452], ["H", 0.1667, 0.1667, 0.3452], ["H", 0.3333, 0.5, 0.3452], ["H", 0.5, 0.8333, 0.3452], ["H", 0.5, 0.3333, 0.3452], ["H", 0.6667, 0.6667, 0.3452], ["H", 0.8333, 0.0, 0.3452], ["H", 0.6667, 0.1667, 0.3452], ["H", 0.8333, 0.5, 0.3452], ["H", 0.0, 0.8333, 0.3452], ["H", 0.0, 0.3333, 0.3452], ["Si", 0.0015, 0.4982, 0.0004], ["Si", 0.1781, 0.834, 0.0021], ["Si", 0.0002, 0.0058, 0.001], ["Si", 0.1655, 0.332, 0.0014], ["Si", 0.327, 0.6594, 0.0001], ["Si", 0.3264, 0.1631, 0.9994], ["Si", 0.4988, 0.4989, 0.9999], ["Si", 0.663, 0.8318, 0.9978], ["Si", 0.5015, 0.0091, 0.0007], ["Si", 0.6675, 0.3455, 0.0023], ["Si", 0.8461, 0.6772, 1.0], ["Si", 0.8345, 0.1702, 0.9999], ["C", 0.166, 0.6625, 0.0149], ["C", 0.3364, 0.0042, 0.0152], ["C", 0.1654, 0.1674, 0.0151], ["C", 0.3347, 0.5008, 0.0143], ["C", 0.4963, 0.8331, 0.0116], ["C", 0.495, 0.3321, 0.0142], ["C", 0.6699, 0.6683, 0.0122], ["C", 0.8288, 0.9992, 0.0132], ["C", 0.6697, 0.1745, 0.0137], ["C", 0.8396, 0.5071, 0.0142], ["C", 0.0092, 0.841, 0.0139], ["C", 0.9992, 0.3332, 0.0145], ["Si", 0.1664, 0.6652, 0.0561], ["Si", 0.3339, 0.0014, 0.0561], ["Si", 0.1666, 0.1665, 0.056], ["Si", 0.3337, 0.5002, 0.0557], ["Si", 0.4989, 0.8327, 0.0549], ["Si", 0.4981, 0.3324, 0.0557], ["Si", 0.6673, 0.6671, 0.0549], ["Si", 0.8322, 0.9996, 0.0552], ["Si", 0.6673, 0.1682, 0.0556], ["Si", 0.8351, 0.5015, 0.0558], ["Si", 0.0019, 0.8349, 0.0557], ["Si", 0.9994, 0.333, 0.0558], ["C", 0.1667, 0.5, 0.0694], ["C", 0.3333, 0.8333, 0.0694], ["C", 0.1667, 1.0, 0.0694], ["C", 0.3333, 0.3333, 0.0694], ["C", 0.5, 0.6667, 0.0694], ["C", 0.5, 0.1667, 0.0694], ["C", 0.6667, 0.5, 0.0694], ["C", 0.8333, 0.8333, 0.0694], ["C", 0.6667, 1.0, 0.0694], ["C", 0.8333, 0.3333, 0.0694], ["C", 0.0, 0.6667, 0.0694], ["C", 0.0, 0.1667, 0.0694], ["Si", 0.1667, 0.5, 0.1112], ["Si", 0.3333, 0.8333, 0.1112], ["Si", 0.1667, 1.0, 0.1112], ["Si", 0.3333, 0.3333, 0.1112], ["Si", 0.5, 0.6667, 0.1112], ["Si", 0.5, 0.1667, 0.1112], ["Si", 0.6667, 0.5, 0.1112], ["Si", 0.8333, 0.8333, 0.1112], ["Si", 0.6667, 1.0, 0.1112], ["Si", 0.8333, 0.3333, 0.1112], ["Si", 0.0, 0.6667, 0.1112], ["Si", 0.0, 0.1667, 0.1112], ["C", 0.1667, 0.6667, 0.1251], ["C", 0.3333, 0.0, 0.1251], ["C", 0.1667, 0.1667, 0.1251], ["C", 0.3333, 0.5, 0.1251], ["C", 0.5, 0.8333, 0.1251], ["C", 0.5, 0.3333, 0.1251], ["C", 0.6667, 0.6667, 0.1251], ["C", 0.8333, 0.0, 0.1251], ["C", 0.6667, 0.1667, 0.1251], ["C", 0.8333, 0.5, 0.1251], ["C", 0.0, 0.8333, 0.1251], ["C", 0.0, 0.3333, 0.1251], ["Si", 0.1667, 0.6667, 0.1668], ["Si", 0.3333, 0.0, 0.1668], ["Si", 0.1667, 0.1667, 0.1668], ["Si", 0.3333, 0.5, 0.1668], ["Si", 0.5, 0.8333, 0.1668], ["Si", 0.5, 0.3333, 0.1668], ["Si", 0.6667, 0.6667, 0.1668], ["Si", 0.8333, 0.0, 0.1668], ["Si", 0.6667, 0.1667, 0.1668], ["Si", 0.8333, 0.5, 0.1668], ["Si", 0.0, 0.8333, 0.1668], ["Si", 0.0, 0.3333, 0.1668], ["C", 1.0, 0.5, 0.1806], ["C", 0.1667, 0.8333, 0.1806], ["C", 0.0, 0.0, 0.1806], ["C", 0.1667, 0.3333, 0.1806], ["C", 0.3333, 0.6667, 0.1806], ["C", 0.3333, 0.1667, 0.1806], ["C", 0.5, 0.5, 0.1806], ["C", 0.6667, 0.8333, 0.1806], ["C", 0.5, 1.0, 0.1806], ["C", 0.6667, 0.3333, 0.1806], ["C", 0.8333, 0.6667, 0.1806], ["C", 0.8333, 0.1667, 0.1806], ["Si", 1.0, 0.5, 0.2224], ["Si", 0.1667, 0.8333, 0.2224], ["Si", 0.0, 0.0, 0.2224], ["Si", 0.1667, 0.3333, 0.2224], ["Si", 0.3333, 0.6667, 0.2224], ["Si", 0.3333, 0.1667, 0.2224], ["Si", 0.5, 0.5, 0.2224], ["Si", 0.6667, 0.8333, 0.2224], ["Si", 0.5, 1.0, 0.2224], ["Si", 0.6667, 0.3333, 0.2224], ["Si", 0.8333, 0.6667, 0.2224], ["Si", 0.8333, 0.1667, 0.2224], ["C", 0.1667, 0.6667, 0.2363], ["C", 0.3333, 0.0, 0.2363], ["C", 0.1667, 0.1667, 0.2363], ["C", 0.3333, 0.5, 0.2363], ["C", 0.5, 0.8333, 0.2363], ["C", 0.5, 0.3333, 0.2363], ["C", 0.6667, 0.6667, 0.2363], ["C", 0.8333, 0.0, 0.2363], ["C", 0.6667, 0.1667, 0.2363], ["C", 0.8333, 0.5, 0.2363], ["C", 0.0, 0.8333, 0.2363], ["C", 0.0, 0.3333, 0.2363], ["H", 0.1667, 0.6667, 0.2599], ["H", 0.3333, 0.0, 0.2599], ["H", 0.1667, 0.1667, 0.2599], ["H", 0.3333, 0.5, 0.2599], ["H", 0.5, 0.8333, 0.2599], ["H", 0.5, 0.3333, 0.2599], ["H", 0.6667, 0.6667, 0.2599], ["H", 0.8333, 0.0, 0.2599], ["H", 0.6667, 0.1667, 0.2599], ["H", 0.8333, 0.5, 0.2599], ["H", 0.0, 0.8333, 0.2599], ["H", 0.0, 0.3333, 0.2599], ["Sm", 0.6774, 0.07, 0.7368], ["O", 0.8401, 0.6729, 0.6417], ["O", 0.1521, 0.6636, 0.9175], ["O", 0.1653, 0.8052, 0.6415], ["O", 0.6697, 0.7238, 0.7939], ["Sm", 0.0518, 0.8136, 0.801], ["O", 0.167, 0.9517, 0.8446], ["O", 0.013, 0.4932, 0.9634], ["O", 0.1112, 0.5479, 0.8529], ["O", 0.6395, 0.8337, 0.8433], ["Sm", 0.6494, 0.0442, 0.8619], ["O", 0.593, 0.0603, 0.8086], ["O", 0.9476, 0.7887, 0.7562], ["O", 0.4946, 0.4934, 0.9636], ["Sm", 0.3277, 0.5505, 0.7304], ["O", 0.2929, 0.9479, 0.9094], ["O", 0.587, 0.8497, 0.7515], ["O", 0.1985, 0.017, 0.7028], ["O", 0.2247, 0.1381, 0.8964], ["O", 0.7146, 0.5142, 0.7239], ["O", 0.5393, 0.6337, 0.7], ["O", 0.7064, 0.8529, 0.6415], ["Sm", 0.4129, 0.8466, 0.9335], ["O", 0.3023, 0.6339, 0.962], ["O", 0.4879, 0.2431, 0.9127], ["O", 0.8305, 0.1722, 0.9634], ["Sm", 0.881, 0.0765, 0.6714], ["Sm", 0.7049, 0.723, 0.7393], ["Sm", 0.4878, 0.8159, 0.7958], ["Sm", 0.6761, 0.2235, 0.9374], ["O", 0.8965, 0.8604, 0.8291], ["Sm", 0.0931, 0.9026, 0.9395], ["O", 0.5093, 0.031, 0.9648], ["Sm", 0.5693, 0.1607, 0.6657], ["O", 0.8458, 0.3106, 0.7535], ["O", 0.9178, 0.8798, 0.9047], ["Si", 0.3609, 0.1068, 0.8948], ["O", 0.4698, 0.4752, 0.6413], ["Si", 0.9987, 0.3192, 0.7416], ["O", 0.8036, 0.173, 0.6402], ["Si", 0.1498, 0.5435, 0.9408], ["O", 0.4848, 0.966, 0.6395], ["O", 0.3354, 0.7387, 0.7026], ["Sm", 0.3126, 0.3317, 0.9334], ["O", 0.3014, 0.1483, 0.9636], ["Sm", 0.2196, 0.7841, 0.8673], ["O", 0.8758, 0.7025, 0.964], ["Sm", 0.2826, 0.2597, 0.6693], ["Sm", 0.473, 0.3045, 0.7356], ["O", 0.6704, 0.3594, 0.6397], ["O", 0.4529, 0.0993, 0.8661], ["O", 0.2754, 0.6951, 0.764], ["O", 0.4273, 0.8017, 0.882], ["Sm", 0.4426, 0.6159, 0.8672], ["Sm", 0.6022, 0.3805, 0.8697], ["Sm", 0.926, 0.5685, 0.7401], ["Sm", 0.1558, 0.5492, 0.803], ["O", 0.48, 0.5102, 0.7565], ["O", 0.2761, 0.8074, 0.8173], ["Si", 0.7249, 0.7592, 0.8276], ["Sm", 0.074, 0.0441, 0.7372], ["O", 0.7841, 0.4336, 0.9062], ["O", 0.7574, 0.3025, 0.8501], ["O", 0.9374, 0.1599, 0.7268], ["O", 0.0226, 0.0225, 0.6422], ["O", 0.4076, 0.3004, 0.8381], ["O", 0.8993, 0.1514, 0.8756], ["O", 0.3308, 0.656, 0.6403], ["Sm", 0.7565, 0.3133, 0.8006], ["O", 0.6574, 0.5991, 0.8435], ["O", 0.1048, 0.3599, 0.7699], ["O", 0.0596, 0.7037, 0.7034], ["O", 0.5601, 0.3059, 0.7866], ["O", 0.6412, 0.0259, 0.9117], ["O", 0.3554, 0.1466, 0.6398], ["Sm", 0.023, 0.8457, 0.6711], ["O", 0.6642, 0.0292, 0.6904], ["Sm", 0.1376, 0.5904, 0.6698], ["O", 0.1569, 0.4318, 0.9163], ["Sm", 0.0213, 0.0238, 0.8667], ["O", 0.8769, 0.8939, 0.7045], ["O", 0.2568, 0.2953, 0.72], ["Sm", 0.8223, 0.9975, 0.9325], ["O", 0.5001, 0.3074, 0.6884], ["O", 0.209, 0.8294, 0.9672], ["O", 0.6742, 0.3819, 0.967], ["Sm", 0.3804, 0.093, 0.8152], ["Sm", 0.4958, 0.473, 0.803], ["O", 0.1656, 0.3344, 0.9663], ["Sm", 0.5159, 0.7981, 0.67], ["O", 0.5141, 0.5097, 0.9001], ["Sm", 0.9595, 0.3919, 0.8837], ["O", 0.9935, 0.0102, 0.9647], ["O", 0.1471, 0.33, 0.6431], ["O", 0.2204, 0.0163, 0.7752], ["O", 0.374, 0.5836, 0.8194], ["O", 0.9473, 0.559, 0.7933], ["Sm", 0.695, 0.5587, 0.9353], ["O", 0.9723, 0.4834, 0.639], ["Sm", 0.6537, 0.532, 0.6717], ["Sm", 0.2773, 0.8738, 0.7294], ["O", 0.4856, 0.0903, 0.7307], ["O", 0.0667, 0.4484, 0.7172], ["O", 0.6522, 0.8283, 0.961]]}, "definitions": "The barrier for holes is the channel's valence edge less the insulator's, and that for electrons is the insulator's conduction edge less the channel's. By our own rule, the glass's valence edge passes over one filled level for every 20 anions, which in oxides usually puts it 0.2 to 0.7 eV under the highest, and with nitrogen can put it further. Its conduction edge passes over up to as many empty levels that are spread over fewer than ten atoms.", "notes_on_the_results": {"known_limit": "Against 12 measured cases on GaN and SiC, ten of this method's conduction edges were within about 0.8 eV, as often high as low. MgO's was about 3 eV too low, and that of an oxide of Al and Ti 1.5 eV too high. So a change in the barrier for electrons between insulators was no better than predicting none. Where our DFT code holds a lanthanide's 4f shell in the core, it uses pslibrary's PAW files with an added f projector. That projector was set by agreement with VASP, so a repeat in VASP isn't wholly independent. "}, "run_times": ["r²SCAN and HSE06 on the channel's crystal in our DFT code (8 atoms): 8 s on 16 vCPUs (Intel Xeon).", "melt, quench and vibrations of the glass with PET-MAD, 6 runs (97 atoms): 747 to 2,359 s each on 4 vCPUs (AMD EPYC, Intel Xeon).", "r²SCAN relaxation of the glass in our DFT code, 6 runs (97 atoms): 131 to 551 s each on 16 vCPUs (AMD EPYC, Intel Xeon).", "levels of the glass in our DFT code, once with HSE06 and twice with dielectric-dependent PBE0, 6 runs (97 atoms): 190 to 382 s each on 16 vCPUs (AMD EPYC).", "melt and quench of the insulator on the channel with PET-MAD, 10 runs (272 atoms): 1,001 to 2,821 s each on 16 vCPUs (AMD EPYC).", "r²SCAN relaxation of the stack in our DFT code, 10 runs (368 atoms): 219 to 696 s each on 16 vCPUs (AMD EPYC, Intel Xeon)."]}